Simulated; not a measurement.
{"material": "amorphous Si₀.₈Sr₀.₂O₁.₃₁N₀.₃₃ on GaN", "family": "amorphous insulators on GaN and silicon carbide", "design": {"channel": "GaN", "host": "Si", "guest": "Sr", "share": 0.2, "nitrogen": 0.2}, "what": "one periodic stack of amorphous Si₀.₈Sr₀.₂O₁.₃₁N₀.₃₃ and GaN(0001), with two interfaces", "formula": "Ga120Sr9H18N136O66Si36", "method": "Quenched from the melt with the learned potential PET-MAD, and partly relaxed in r²SCAN with the channel's inner planes held. The barriers use this stack's line-up, HSE06 edges for the channel, and dielectric-dependent PBE0 edges for the vibrating glass. The channel is two mirrored halves, whose backs are capped with hydrogen and face each other across a gap.", "check_against_measurements": {"summary": "Barriers for holes were compared with 18 photoemission values from three groups, mostly of simple oxides on GaN. A change of insulator within one group's values was 0.63 eV off, against 1.03 eV for predicting no change, but among the metal oxides alone it was hardly better than predicting no change. Barriers for electrons failed the same check (1.6 eV off, no better than no change), and oxynitrides, the interface's own dipole and the other properties are unchecked.", "properties": {"barrier for holes": {"bar": "missed, with an error in a change of 0.63 eV, where 0.5 was allowed and predicting no change gives 1.03", "least_change_taken_as_resolved": "0.65 eV"}}, "failed": {"barrier for electrons": "an error in a change of 1.63 eV, against a bar of 0.50 and 1.60 for predicting no change"}}, "known_limit": "Against 12 measured cases on GaN and SiC, ten of this method's conduction edges were within about 0.8 eV, as often high as low. MgO's was about 3 eV too low, and that of an oxide of Al and Ti 1.5 eV too high. So a change in the barrier for electrons between insulators was no better than predicting none.", "caveats": ["By our own rule, a cell is partly crystallised if its cations' strongest Bragg peak is over half a perfect crystal's. Glassy ones have 0.15 to 0.4 of it, and some lie between.", "The hybrid's gaps of these glasses can miss those of real films by about 2 eV either way. Silica's is 9.9 eV against a measured 8.9 (Afanas'ev and Stesmans, 2000), and MgO's barriers on GaN are 2.3 eV for holes and 0.1 for electrons, against a measured 1.2 and 2.8 (Supardan and colleagues, 2019)."], "against_photoemission": "This very pair wasn't compared. In the check's SiO₂ on GaN, the barrier for holes is within 0.1 eV of the median of 2 series of measurements (whose values span 1.2 eV). Nitrogen moves the valence edge, and this design may miss by another amount.", "quench_ps": 13.8, "partly_crystallised": false, "strongest_bragg_peak_of_the_cations": 0.207, "barriers_ev": {"electrons": 3.279, "holes": 0.546}, "r2scan_gap_at_one_k_point_ev": 0.129, "largest_force_left_ev_angstrom": 0.107, "structure_from_learned_potential": {"lattice_angstrom": [[9.567, 5.524, 0.0], [-9.567, 5.524, 0.0], [0.0, 0.0, 47.604]], "sites_fractional": [["Ga", 0.9948, 0.4985, 0.5818], ["Ga", 0.1741, 0.8358, 0.5856], ["Ga", 0.0034, 0.0048, 0.5896], ["Ga", 0.1729, 0.3409, 0.59], ["Ga", 0.3289, 0.6741, 0.5886], ["Ga", 0.3357, 0.1721, 0.5841], ["Ga", 0.5071, 0.5183, 0.5918], ["Ga", 0.671, 0.8407, 0.5875], ["Ga", 0.5, 0.0061, 0.5924], ["Ga", 0.6695, 0.3386, 0.5895], ["Ga", 0.8335, 0.6745, 0.5921], ["Ga", 0.8314, 0.1674, 0.5879], ["N", 0.1614, 0.6616, 0.5731], ["N", 0.3384, 0.0081, 0.5748], ["N", 0.1695, 0.1729, 0.5759], ["N", 0.3368, 0.5098, 0.5768], ["N", 0.4986, 0.8391, 0.5773], ["N", 0.5024, 0.3436, 0.5782], ["N", 0.6725, 0.6736, 0.5747], ["N", 0.8405, 0.0071, 0.5751], ["N", 0.6654, 0.1698, 0.5752], ["N", 0.8325, 0.5076, 0.5761], ["N", 0.0051, 0.8371, 0.5772], ["N", 0.0019, 0.3344, 0.5763], ["Ga", 0.1674, 0.6664, 0.5326], ["Ga", 0.3355, 0.0011, 0.5338], ["Ga", 0.1658, 0.167, 0.5343], ["Ga", 0.3346, 0.5016, 0.5353], ["Ga", 0.5002, 0.8347, 0.5353], ["Ga", 0.5017, 0.3365, 0.535], ["Ga", 0.6674, 0.6672, 0.5347], ["Ga", 0.8342, 0.0006, 0.5344], ["Ga", 0.6657, 0.1662, 0.5349], ["Ga", 0.8315, 0.5016, 0.5342], ["Ga", 0.9993, 0.8331, 0.5352], ["Ga", 0.0003, 0.3317, 0.5341], ["N", 0.0, 0.5, 0.5214], ["N", 0.1667, 0.8333, 0.5214], ["N", 0.0, 0.0, 0.5214], ["N", 0.1667, 0.3333, 0.5214], ["N", 0.3333, 0.6667, 0.5214], ["N", 0.3333, 0.1667, 0.5214], ["N", 0.5, 0.5, 0.5214], ["N", 0.6667, 0.8333, 0.5214], ["N", 0.5, 0.0, 0.5214], ["N", 0.6667, 0.3333, 0.5214], ["N", 0.8333, 0.6667, 0.5214], ["N", 0.8333, 0.1667, 0.5214], ["Ga", 0.0, 0.5, 0.4803], ["Ga", 0.1667, 0.8333, 0.4803], ["Ga", 0.0, 0.0, 0.4803], ["Ga", 0.1667, 0.3333, 0.4803], ["Ga", 0.3333, 0.6667, 0.4803], ["Ga", 0.3333, 0.1667, 0.4803], ["Ga", 0.5, 0.5, 0.4803], ["Ga", 0.6667, 0.8333, 0.4803], ["Ga", 0.5, 0.0, 0.4803], ["Ga", 0.6667, 0.3333, 0.4803], ["Ga", 0.8333, 0.6667, 0.4803], ["Ga", 0.8333, 0.1667, 0.4803], ["N", 0.1667, 0.6667, 0.4668], ["N", 0.3333, 1.0, 0.4668], ["N", 0.1667, 0.1667, 0.4668], ["N", 0.3333, 0.5, 0.4668], ["N", 0.5, 0.8333, 0.4668], ["N", 0.5, 0.3333, 0.4668], ["N", 0.6667, 0.6667, 0.4668], ["N", 0.8333, 1.0, 0.4668], ["N", 0.6667, 0.1667, 0.4668], ["N", 0.8333, 0.5, 0.4668], ["N", 0.0, 0.8333, 0.4668], ["N", 1.0, 0.3333, 0.4668], ["Ga", 0.1667, 0.6667, 0.4257], ["Ga", 0.3333, 1.0, 0.4257], ["Ga", 0.1667, 0.1667, 0.4257], ["Ga", 0.3333, 0.5, 0.4257], ["Ga", 0.5, 0.8333, 0.4257], ["Ga", 0.5, 0.3333, 0.4257], ["Ga", 0.6667, 0.6667, 0.4257], ["Ga", 0.8333, 1.0, 0.4257], ["Ga", 0.6667, 0.1667, 0.4257], ["Ga", 0.8333, 0.5, 0.4257], ["Ga", 0.0, 0.8333, 0.4257], ["Ga", 1.0, 0.3333, 0.4257], ["N", 0.0, 0.5, 0.4123], ["N", 0.1667, 0.8333, 0.4123], ["N", 0.0, 0.0, 0.4123], ["N", 0.1667, 0.3333, 0.4123], ["N", 0.3333, 0.6667, 0.4123], ["N", 0.3333, 0.1667, 0.4123], ["N", 0.5, 0.5, 0.4123], ["N", 0.6667, 0.8333, 0.4123], ["N", 0.5, 0.0, 0.4123], ["N", 0.6667, 0.3333, 0.4123], ["N", 0.8333, 0.6667, 0.4123], ["N", 0.8333, 0.1667, 0.4123], ["Ga", 0.0, 0.5, 0.3712], ["Ga", 0.1667, 0.8333, 0.3712], ["Ga", 0.0, 0.0, 0.3712], ["Ga", 0.1667, 0.3333, 0.3712], ["Ga", 0.3333, 0.6667, 0.3712], ["Ga", 0.3333, 0.1667, 0.3712], ["Ga", 0.5, 0.5, 0.3712], ["Ga", 0.6667, 0.8333, 0.3712], ["Ga", 0.5, 0.0, 0.3712], ["Ga", 0.6667, 0.3333, 0.3712], ["Ga", 0.8333, 0.6667, 0.3712], ["Ga", 0.8333, 0.1667, 0.3712], ["N", 0.1667, 0.6667, 0.3577], ["N", 0.3333, 1.0, 0.3577], ["N", 0.1667, 0.1667, 0.3577], ["N", 0.3333, 0.5, 0.3577], ["N", 0.5, 0.8333, 0.3577], ["N", 0.5, 0.3333, 0.3577], ["N", 0.6667, 0.6667, 0.3577], ["N", 0.8333, 1.0, 0.3577], ["N", 0.6667, 0.1667, 0.3577], ["N", 0.8333, 0.5, 0.3577], ["N", 0.0, 0.8333, 0.3577], ["N", 1.0, 0.3333, 0.3577], ["H", 0.3333, 1.0, 0.3363], ["H", 0.1667, 0.1667, 0.3363], ["H", 0.3333, 0.5, 0.3363], ["H", 0.5, 0.8333, 0.3363], ["H", 0.6667, 0.6667, 0.3363], ["H", 0.6667, 0.1667, 0.3363], ["H", 0.8333, 0.5, 0.3363], ["H", 0.0, 0.8333, 0.3363], ["H", 1.0, 0.3333, 0.3363], ["Ga", 0.0003, 0.5008, 0.9995], ["Ga", 0.171, 0.8282, 0.9989], ["Ga", 0.0046, 0.9962, 0.9993], ["Ga", 0.1717, 0.3306, 0.0018], ["Ga", 0.3294, 0.658, 0.0019], ["Ga", 0.3283, 0.1736, 0.0042], ["Ga", 0.4984, 0.4987, 0.0009], ["Ga", 0.6586, 0.8359, 0.0014], ["Ga", 0.4977, 0.0002, 0.9974], ["Ga", 0.6644, 0.3306, 0.999], ["Ga", 0.8311, 0.6719, 0.0013], ["Ga", 0.8339, 0.1676, 0.9971], ["N", 0.1647, 0.6631, 0.0155], ["N", 0.3333, 0.0048, 0.0116], ["N", 0.159, 0.1589, 0.0164], ["N", 0.336, 0.4966, 0.0164], ["N", 0.4918, 0.8347, 0.0137], ["N", 0.5016, 0.3337, 0.0134], ["N", 0.6643, 0.6685, 0.0143], ["N", 0.8345, 0.9996, 0.0114], ["N", 0.6668, 0.1656, 0.0127], ["N", 0.8287, 0.5002, 0.0116], ["N", 0.0029, 0.8291, 0.0129], ["N", 0.0009, 0.3318, 0.012], ["Ga", 0.1664, 0.6661, 0.0551], ["Ga", 0.3337, 0.9994, 0.054], ["Ga", 0.1652, 0.1657, 0.0562], ["Ga", 0.3337, 0.4999, 0.0558], ["Ga", 0.4983, 0.8337, 0.0546], ["Ga", 0.5013, 0.3343, 0.055], ["Ga", 0.6661, 0.6668, 0.055], ["Ga", 0.8342, 0.0009, 0.0536], ["Ga", 0.6668, 0.1661, 0.0537], ["Ga", 0.8331, 0.4999, 0.0539], ["Ga", 0.0012, 0.8332, 0.0543], ["Ga", 0.9999, 0.3331, 0.0537], ["N", 0.0, 0.5, 0.068], ["N", 0.1667, 0.8333, 0.068], ["N", 0.0, 0.0, 0.068], ["N", 0.1667, 0.3333, 0.068], ["N", 0.3333, 0.6667, 0.068], ["N", 0.3333, 0.1667, 0.068], ["N", 0.5, 0.5, 0.068], ["N", 0.6667, 0.8333, 0.068], ["N", 0.5, 0.0, 0.068], ["N", 0.6667, 0.3333, 0.068], ["N", 0.8333, 0.6667, 0.068], ["N", 0.8333, 0.1667, 0.068], ["Ga", 0.0, 0.5, 0.1091], ["Ga", 0.1667, 0.8333, 0.1091], ["Ga", 0.0, 0.0, 0.1091], ["Ga", 0.1667, 0.3333, 0.1091], ["Ga", 0.3333, 0.6667, 0.1091], ["Ga", 0.3333, 0.1667, 0.1091], ["Ga", 0.5, 0.5, 0.1091], ["Ga", 0.6667, 0.8333, 0.1091], ["Ga", 0.5, 0.0, 0.1091], ["Ga", 0.6667, 0.3333, 0.1091], ["Ga", 0.8333, 0.6667, 0.1091], ["Ga", 0.8333, 0.1667, 0.1091], ["N", 0.1667, 0.6667, 0.1226], ["N", 0.3333, 1.0, 0.1226], ["N", 0.1667, 0.1667, 0.1226], ["N", 0.3333, 0.5, 0.1226], ["N", 0.5, 0.8333, 0.1226], ["N", 0.5, 0.3333, 0.1226], ["N", 0.6667, 0.6667, 0.1226], ["N", 0.8333, 1.0, 0.1226], ["N", 0.6667, 0.1667, 0.1226], ["N", 0.8333, 0.5, 0.1226], ["N", 0.0, 0.8333, 0.1226], ["N", 1.0, 0.3333, 0.1226], ["Ga", 0.1667, 0.6667, 0.1637], ["Ga", 0.3333, 1.0, 0.1637], ["Ga", 0.1667, 0.1667, 0.1637], ["Ga", 0.3333, 0.5, 0.1637], ["Ga", 0.5, 0.8333, 0.1637], ["Ga", 0.5, 0.3333, 0.1637], ["Ga", 0.6667, 0.6667, 0.1637], ["Ga", 0.8333, 1.0, 0.1637], ["Ga", 0.6667, 0.1667, 0.1637], ["Ga", 0.8333, 0.5, 0.1637], ["Ga", 0.0, 0.8333, 0.1637], ["Ga", 1.0, 0.3333, 0.1637], ["N", 0.0, 0.5, 0.1771], ["N", 0.1667, 0.8333, 0.1771], ["N", 0.0, 0.0, 0.1771], ["N", 0.1667, 0.3333, 0.1771], ["N", 0.3333, 0.6667, 0.1771], ["N", 0.3333, 0.1667, 0.1771], ["N", 0.5, 0.5, 0.1771], ["N", 0.6667, 0.8333, 0.1771], ["N", 0.5, 0.0, 0.1771], ["N", 0.6667, 0.3333, 0.1771], ["N", 0.8333, 0.6667, 0.1771], ["N", 0.8333, 0.1667, 0.1771], ["Ga", 0.0, 0.5, 0.2182], ["Ga", 0.1667, 0.8333, 0.2182], ["Ga", 0.0, 0.0, 0.2182], ["Ga", 0.1667, 0.3333, 0.2182], ["Ga", 0.3333, 0.6667, 0.2182], ["Ga", 0.3333, 0.1667, 0.2182], ["Ga", 0.5, 0.5, 0.2182], ["Ga", 0.6667, 0.8333, 0.2182], ["Ga", 0.5, 0.0, 0.2182], ["Ga", 0.6667, 0.3333, 0.2182], ["Ga", 0.8333, 0.6667, 0.2182], ["Ga", 0.8333, 0.1667, 0.2182], ["N", 0.1667, 0.6667, 0.2317], ["N", 0.3333, 1.0, 0.2317], ["N", 0.1667, 0.1667, 0.2317], ["N", 0.3333, 0.5, 0.2317], ["N", 0.5, 0.8333, 0.2317], ["N", 0.5, 0.3333, 0.2317], ["N", 0.6667, 0.6667, 0.2317], ["N", 0.8333, 1.0, 0.2317], ["N", 0.6667, 0.1667, 0.2317], ["N", 0.8333, 0.5, 0.2317], ["N", 0.0, 0.8333, 0.2317], ["N", 1.0, 0.3333, 0.2317], ["H", 0.3333, 1.0, 0.2531], ["H", 0.1667, 0.1667, 0.2531], ["H", 0.3333, 0.5, 0.2531], ["H", 0.5, 0.8333, 0.2531], ["H", 0.6667, 0.6667, 0.2531], ["H", 0.6667, 0.1667, 0.2531], ["H", 0.8333, 0.5, 0.2531], ["H", 0.0, 0.8333, 0.2531], ["H", 1.0, 0.3333, 0.2531], ["Si", 0.3329, 0.4746, 0.9521], ["Si", 0.1394, 0.1372, 0.711], ["O", 0.1017, 0.038, 0.8092], ["O", 0.6492, 0.3729, 0.7004], ["O", 0.2222, 0.802, 0.9637], ["N", 0.1915, 0.2978, 0.724], ["O", 0.9441, 0.5901, 0.7864], ["O", 0.8593, 0.6239, 0.6849], ["O", 0.9153, 0.782, 0.9151], ["O", 0.1379, 0.4781, 0.8776], ["Si", 0.9423, 0.9906, 0.7997], ["Si", 0.7605, 0.207, 0.8846], ["O", 0.0319, 0.5633, 0.8367], ["Si", 0.6631, 0.1746, 0.9479], ["O", 0.4008, 0.6892, 0.8195], ["O", 0.268, 0.4225, 0.7919], ["Si", 0.7144, 0.4233, 0.8643], ["N", 0.5071, 0.5217, 0.9601], ["O", 0.4575, 0.1147, 0.6827], ["O", 0.3651, 0.3312, 0.8593], ["O", 0.2439, 0.5982, 0.6378], ["Si", 0.1587, 0.9487, 0.8285], ["N", 0.0574, 0.0002, 0.9604], ["N", 0.8325, 0.967, 0.9276], ["O", 0.633, 0.5868, 0.7177], ["O", 0.041, 0.869, 0.6673], ["O", 0.9275, 0.9648, 0.7664], ["Si", 0.393, 0.0159, 0.6549], ["O", 0.2996, 0.4705, 0.9176], ["O", 0.8028, 0.7415, 0.9628], ["N", 0.7162, 0.0942, 0.8577], ["Si", 0.6734, 0.7136, 0.6417], ["O", 0.193, 0.3443, 0.6276], ["O", 0.1435, 0.1378, 0.6756], ["O", 0.1723, 0.594, 0.7901], ["O", 0.8284, 0.118, 0.7463], ["O", 0.3074, 0.0694, 0.8426], ["Si", 0.4211, 0.2364, 0.8454], ["O", 0.0439, 0.6586, 0.646], ["N", 0.8382, 0.3798, 0.8729], ["Sr", 0.5091, 0.6032, 0.8498], ["Si", 0.2125, 0.7256, 0.644], ["O", 0.8361, 0.3421, 0.7589], ["O", 0.604, 0.8024, 0.9636], ["O", 0.9885, 0.2987, 0.8424], ["O", 0.717, 0.2016, 0.6729], ["Si", 0.7676, 0.6875, 0.8981], ["O", 0.8467, 0.5629, 0.7355], ["O", 0.5294, 0.0272, 0.9583], ["Si", 0.2636, 0.5814, 0.8993], ["O", 0.8436, 0.8536, 0.8191], ["O", 0.6982, 0.8563, 0.625], ["N", 0.8166, 0.6904, 0.6313], ["Si", 0.6246, 0.7282, 0.7063], ["N", 0.2842, 0.5884, 0.9647], ["O", 0.4065, 0.6917, 0.8855], ["Sr", 0.145, 0.2428, 0.883], ["N", 0.2574, 0.3073, 0.9682], ["Si", 0.6132, 0.4414, 0.8072], ["Si", 0.3501, 0.6893, 0.7353], ["Si", 0.8279, 0.4831, 0.7652], ["O", 0.7288, 0.4798, 0.8319], ["O", 0.6461, 0.1688, 0.9121], ["Si", 0.2193, 0.4469, 0.6537], ["O", 0.1947, 0.653, 0.9181], ["O", 0.7691, 0.7801, 0.8705], ["O", 0.561, 0.5488, 0.8034], ["Si", 0.8551, 0.9892, 0.739], ["Sr", 0.507, 0.3314, 0.9182], ["N", 0.1969, 0.5514, 0.7248], ["Si", 0.204, 0.4322, 0.7034], ["Sr", 0.4333, 0.4358, 0.7557], ["O", 0.0628, 0.2218, 0.9335], ["O", 0.7034, 0.3396, 0.6271], ["O", 0.6431, 0.3031, 0.9594], ["O", 0.0259, 0.0267, 0.628], ["N", 0.5236, 0.056, 0.6314], ["Si", 0.6125, 0.2126, 0.696], ["Si", 0.1256, 0.0245, 0.6525], ["O", 0.6236, 0.1014, 0.7804], ["O", 0.2008, 0.0472, 0.7236], ["Si", 0.9991, 0.4372, 0.8578], ["Si", 0.8939, 0.1372, 0.9318], ["Si", 0.931, 0.7081, 0.6562], ["O", 0.2607, 0.171, 0.9205], ["O", 0.2758, 0.0504, 0.6404], ["Si", 0.6357, 0.6847, 0.9518], ["O", 0.2732, 0.8159, 0.6155], ["N", 0.7015, 0.5248, 0.8882], ["Si", 0.6884, 0.1958, 0.6387], ["O", 0.8894, 0.2101, 0.902], ["N", 0.8146, 0.1821, 0.9574], ["Sr", 0.146, 0.8157, 0.7203], ["O", 0.0832, 0.3817, 0.6758], ["O", 0.2994, 0.8501, 0.6673], ["N", 0.6918, 0.7695, 0.6747], ["O", 0.9615, 0.0422, 0.7127], ["Si", 0.8632, 0.1322, 0.8409], ["O", 0.938, 0.0502, 0.8573], ["O", 0.0428, 0.8862, 0.8548], ["O", 0.5605, 0.2706, 0.8652], ["Si", 0.0834, 0.6535, 0.8074], ["Si", 0.8987, 0.8887, 0.8516], ["Sr", 0.8498, 0.0392, 0.6642], ["Si", 0.7169, 0.1712, 0.7545], ["Si", 0.1647, 0.1658, 0.9461], ["O", 0.8105, 0.1686, 0.6263], ["Si", 0.3185, 0.5849, 0.7947], ["O", 0.4094, 0.6555, 0.7652], ["O", 0.6319, 0.1567, 0.7255], ["O", 0.6425, 0.6887, 0.9176], ["Sr", 0.569, 0.885, 0.9148], ["Sr", 0.0629, 0.3462, 0.7643], ["O", 0.7206, 0.8485, 0.73], ["Si", 0.7435, 0.5365, 0.7086], ["O", 0.8882, 0.101, 0.8075], ["O", 0.3422, 0.8275, 0.7422], ["N", 0.1701, 0.8259, 0.8109], ["O", 0.6702, 0.4274, 0.7761], ["Si", 0.9148, 0.8873, 0.9401], ["O", 0.4746, 0.7114, 0.7134], ["O", 0.483, 0.2836, 0.8136], ["N", 0.3401, 0.4854, 0.6792], ["Si", 0.1736, 0.6456, 0.9521], ["O", 0.5341, 0.5793, 0.6281], ["O", 0.0143, 0.5382, 0.9618], ["Sr", 0.4225, 0.9008, 0.7929]]}, "structure_after_r2scan": {"lattice_angstrom": [[9.567, 5.524, 0.0], [-9.567, 5.524, 0.0], [0.0, 0.0, 47.604]], "sites_fractional": [["Ga", 0.9969, 0.4987, 0.5833], ["Ga", 0.1727, 0.8346, 0.5855], ["Ga", 0.002, 0.001, 0.5897], ["Ga", 0.1735, 0.3378, 0.5896], ["Ga", 0.3275, 0.6646, 0.5912], ["Ga", 0.3347, 0.1701, 0.5851], ["Ga", 0.5066, 0.5152, 0.5918], ["Ga", 0.67, 0.8376, 0.5883], ["Ga", 0.4978, 0.0019, 0.5929], ["Ga", 0.6693, 0.3348, 0.5902], ["Ga", 0.8327, 0.6713, 0.5922], ["Ga", 0.8309, 0.1651, 0.5884], ["N", 0.1642, 0.6608, 0.5738], ["N", 0.3384, 0.0072, 0.5748], ["N", 0.168, 0.169, 0.5756], ["N", 0.3376, 0.5063, 0.5761], ["N", 0.4957, 0.8338, 0.578], ["N", 0.5026, 0.341, 0.5783], ["N", 0.6727, 0.672, 0.5747], ["N", 0.8395, 0.0049, 0.5752], ["N", 0.6646, 0.1665, 0.5754], ["N", 0.8326, 0.504, 0.5763], ["N", 0.0037, 0.8342, 0.5766], ["N", 0.0019, 0.3332, 0.5766], ["Ga", 0.1678, 0.666, 0.5334], ["Ga", 0.3357, 0.0013, 0.5341], ["Ga", 0.1658, 0.1666, 0.5345], ["Ga", 0.335, 0.5019, 0.5354], ["Ga", 0.4991, 0.8336, 0.5361], ["Ga", 0.5016, 0.3363, 0.5355], ["Ga", 0.6676, 0.6673, 0.5349], ["Ga", 0.834, 0.0003, 0.5347], ["Ga", 0.6655, 0.1659, 0.5352], ["Ga", 0.8318, 0.5013, 0.5347], ["Ga", 0.999, 0.8328, 0.5353], ["Ga", 0.0002, 0.3318, 0.5346], ["N", 0.0, 0.5, 0.5214], ["N", 0.1667, 0.8333, 0.5214], ["N", 0.0, 0.0, 0.5214], ["N", 0.1667, 0.3333, 0.5214], ["N", 0.3333, 0.6667, 0.5214], ["N", 0.3333, 0.1667, 0.5214], ["N", 0.5, 0.5, 0.5214], ["N", 0.6667, 0.8333, 0.5214], ["N", 0.5, 0.0, 0.5214], ["N", 0.6667, 0.3333, 0.5214], ["N", 0.8333, 0.6667, 0.5214], ["N", 0.8333, 0.1667, 0.5214], ["Ga", 0.0, 0.5, 0.4803], ["Ga", 0.1667, 0.8333, 0.4803], ["Ga", 0.0, 0.0, 0.4803], ["Ga", 0.1667, 0.3333, 0.4803], ["Ga", 0.3333, 0.6667, 0.4803], ["Ga", 0.3333, 0.1667, 0.4803], ["Ga", 0.5, 0.5, 0.4803], ["Ga", 0.6667, 0.8333, 0.4803], ["Ga", 0.5, 0.0, 0.4803], ["Ga", 0.6667, 0.3333, 0.4803], ["Ga", 0.8333, 0.6667, 0.4803], ["Ga", 0.8333, 0.1667, 0.4803], ["N", 0.1667, 0.6667, 0.4668], ["N", 0.3333, 1.0, 0.4668], ["N", 0.1667, 0.1667, 0.4668], ["N", 0.3333, 0.5, 0.4668], ["N", 0.5, 0.8333, 0.4668], ["N", 0.5, 0.3333, 0.4668], ["N", 0.6667, 0.6667, 0.4668], ["N", 0.8333, 1.0, 0.4668], ["N", 0.6667, 0.1667, 0.4668], ["N", 0.8333, 0.5, 0.4668], ["N", 0.0, 0.8333, 0.4668], ["N", 1.0, 0.3333, 0.4668], ["Ga", 0.1667, 0.6667, 0.4257], ["Ga", 0.3333, 1.0, 0.4257], ["Ga", 0.1667, 0.1667, 0.4257], ["Ga", 0.3333, 0.5, 0.4257], ["Ga", 0.5, 0.8333, 0.4257], ["Ga", 0.5, 0.3333, 0.4257], ["Ga", 0.6667, 0.6667, 0.4257], ["Ga", 0.8333, 1.0, 0.4257], ["Ga", 0.6667, 0.1667, 0.4257], ["Ga", 0.8333, 0.5, 0.4257], ["Ga", 0.0, 0.8333, 0.4257], ["Ga", 1.0, 0.3333, 0.4257], ["N", 0.0, 0.5, 0.4123], ["N", 0.1667, 0.8333, 0.4123], ["N", 0.0, 0.0, 0.4123], ["N", 0.1667, 0.3333, 0.4123], ["N", 0.3333, 0.6667, 0.4123], ["N", 0.3333, 0.1667, 0.4123], ["N", 0.5, 0.5, 0.4123], ["N", 0.6667, 0.8333, 0.4123], ["N", 0.5, 0.0, 0.4123], ["N", 0.6667, 0.3333, 0.4123], ["N", 0.8333, 0.6667, 0.4123], ["N", 0.8333, 0.1667, 0.4123], ["Ga", 0.0, 0.5, 0.3712], ["Ga", 0.1667, 0.8333, 0.3712], ["Ga", 0.0, 0.0, 0.3712], ["Ga", 0.1667, 0.3333, 0.3712], ["Ga", 0.3333, 0.6667, 0.3712], ["Ga", 0.3333, 0.1667, 0.3712], ["Ga", 0.5, 0.5, 0.3712], ["Ga", 0.6667, 0.8333, 0.3712], ["Ga", 0.5, 0.0, 0.3712], ["Ga", 0.6667, 0.3333, 0.3712], ["Ga", 0.8333, 0.6667, 0.3712], ["Ga", 0.8333, 0.1667, 0.3712], ["N", 0.1667, 0.6667, 0.3577], ["N", 0.3333, 1.0, 0.3577], ["N", 0.1667, 0.1667, 0.3577], ["N", 0.3333, 0.5, 0.3577], ["N", 0.5, 0.8333, 0.3577], ["N", 0.5, 0.3333, 0.3577], ["N", 0.6667, 0.6667, 0.3577], ["N", 0.8333, 1.0, 0.3577], ["N", 0.6667, 0.1667, 0.3577], ["N", 0.8333, 0.5, 0.3577], ["N", 0.0, 0.8333, 0.3577], ["N", 1.0, 0.3333, 0.3577], ["H", 0.3333, 1.0, 0.3363], ["H", 0.1667, 0.1667, 0.3363], ["H", 0.3333, 0.5, 0.3363], ["H", 0.5, 0.8333, 0.3363], ["H", 0.6667, 0.6667, 0.3363], ["H", 0.6667, 0.1667, 0.3363], ["H", 0.8333, 0.5, 0.3363], ["H", 0.0, 0.8333, 0.3363], ["H", 1.0, 0.3333, 0.3363], ["Ga", 0.9995, 0.4995, 0.9994], ["Ga", 0.1706, 0.827, 0.9984], ["Ga", 0.0037, 0.9944, 0.9994], ["Ga", 0.1721, 0.3293, 0.0017], ["Ga", 0.3283, 0.6562, 0.0015], ["Ga", 0.3272, 0.1749, 0.0027], ["Ga", 0.4996, 0.499, 0.0009], ["Ga", 0.6578, 0.8348, 0.0007], ["Ga", 0.4968, 0.9991, 0.9975], ["Ga", 0.6636, 0.3286, 0.9988], ["Ga", 0.8307, 0.671, 0.001], ["Ga", 0.8326, 0.1657, 0.9974], ["N", 0.1645, 0.6621, 0.0153], ["N", 0.3319, 0.0045, 0.0113], ["N", 0.1581, 0.1578, 0.0164], ["N", 0.336, 0.4953, 0.0162], ["N", 0.4914, 0.8331, 0.0135], ["N", 0.5014, 0.333, 0.0133], ["N", 0.6647, 0.6686, 0.0143], ["N", 0.8335, 0.9977, 0.0115], ["N", 0.6663, 0.1646, 0.0131], ["N", 0.8282, 0.4992, 0.0116], ["N", 0.0027, 0.8277, 0.0129], ["N", 0.0011, 0.3308, 0.0119], ["Ga", 0.1663, 0.6661, 0.0549], ["Ga", 0.3334, 0.9999, 0.0535], ["Ga", 0.1652, 0.1655, 0.0561], ["Ga", 0.3337, 0.4998, 0.0557], ["Ga", 0.4983, 0.8336, 0.0543], ["Ga", 0.5009, 0.3339, 0.0547], ["Ga", 0.6661, 0.667, 0.0549], ["Ga", 0.8339, 0.0004, 0.0535], ["Ga", 0.6667, 0.166, 0.0538], ["Ga", 0.8328, 0.4998, 0.0538], ["Ga", 0.0012, 0.8328, 0.0541], ["Ga", 0.0001, 0.333, 0.0536], ["N", 0.0, 0.5, 0.068], ["N", 0.1667, 0.8333, 0.068], ["N", 0.0, 0.0, 0.068], ["N", 0.1667, 0.3333, 0.068], ["N", 0.3333, 0.6667, 0.068], ["N", 0.3333, 0.1667, 0.068], ["N", 0.5, 0.5, 0.068], ["N", 0.6667, 0.8333, 0.068], ["N", 0.5, 0.0, 0.068], ["N", 0.6667, 0.3333, 0.068], ["N", 0.8333, 0.6667, 0.068], ["N", 0.8333, 0.1667, 0.068], ["Ga", 0.0, 0.5, 0.1091], ["Ga", 0.1667, 0.8333, 0.1091], ["Ga", 0.0, 0.0, 0.1091], ["Ga", 0.1667, 0.3333, 0.1091], ["Ga", 0.3333, 0.6667, 0.1091], ["Ga", 0.3333, 0.1667, 0.1091], ["Ga", 0.5, 0.5, 0.1091], ["Ga", 0.6667, 0.8333, 0.1091], ["Ga", 0.5, 0.0, 0.1091], ["Ga", 0.6667, 0.3333, 0.1091], ["Ga", 0.8333, 0.6667, 0.1091], ["Ga", 0.8333, 0.1667, 0.1091], ["N", 0.1667, 0.6667, 0.1226], ["N", 0.3333, 1.0, 0.1226], ["N", 0.1667, 0.1667, 0.1226], ["N", 0.3333, 0.5, 0.1226], ["N", 0.5, 0.8333, 0.1226], ["N", 0.5, 0.3333, 0.1226], ["N", 0.6667, 0.6667, 0.1226], ["N", 0.8333, 1.0, 0.1226], ["N", 0.6667, 0.1667, 0.1226], ["N", 0.8333, 0.5, 0.1226], ["N", 0.0, 0.8333, 0.1226], ["N", 1.0, 0.3333, 0.1226], ["Ga", 0.1667, 0.6667, 0.1637], ["Ga", 0.3333, 1.0, 0.1637], ["Ga", 0.1667, 0.1667, 0.1637], ["Ga", 0.3333, 0.5, 0.1637], ["Ga", 0.5, 0.8333, 0.1637], ["Ga", 0.5, 0.3333, 0.1637], ["Ga", 0.6667, 0.6667, 0.1637], ["Ga", 0.8333, 1.0, 0.1637], ["Ga", 0.6667, 0.1667, 0.1637], ["Ga", 0.8333, 0.5, 0.1637], ["Ga", 0.0, 0.8333, 0.1637], ["Ga", 1.0, 0.3333, 0.1637], ["N", 0.0, 0.5, 0.1771], ["N", 0.1667, 0.8333, 0.1771], ["N", 0.0, 0.0, 0.1771], ["N", 0.1667, 0.3333, 0.1771], ["N", 0.3333, 0.6667, 0.1771], ["N", 0.3333, 0.1667, 0.1771], ["N", 0.5, 0.5, 0.1771], ["N", 0.6667, 0.8333, 0.1771], ["N", 0.5, 0.0, 0.1771], ["N", 0.6667, 0.3333, 0.1771], ["N", 0.8333, 0.6667, 0.1771], ["N", 0.8333, 0.1667, 0.1771], ["Ga", 0.0, 0.5, 0.2182], ["Ga", 0.1667, 0.8333, 0.2182], ["Ga", 0.0, 0.0, 0.2182], ["Ga", 0.1667, 0.3333, 0.2182], ["Ga", 0.3333, 0.6667, 0.2182], ["Ga", 0.3333, 0.1667, 0.2182], ["Ga", 0.5, 0.5, 0.2182], ["Ga", 0.6667, 0.8333, 0.2182], ["Ga", 0.5, 0.0, 0.2182], ["Ga", 0.6667, 0.3333, 0.2182], ["Ga", 0.8333, 0.6667, 0.2182], ["Ga", 0.8333, 0.1667, 0.2182], ["N", 0.1667, 0.6667, 0.2317], ["N", 0.3333, 1.0, 0.2317], ["N", 0.1667, 0.1667, 0.2317], ["N", 0.3333, 0.5, 0.2317], ["N", 0.5, 0.8333, 0.2317], ["N", 0.5, 0.3333, 0.2317], ["N", 0.6667, 0.6667, 0.2317], ["N", 0.8333, 1.0, 0.2317], ["N", 0.6667, 0.1667, 0.2317], ["N", 0.8333, 0.5, 0.2317], ["N", 0.0, 0.8333, 0.2317], ["N", 1.0, 0.3333, 0.2317], ["H", 0.3333, 1.0, 0.2531], ["H", 0.1667, 0.1667, 0.2531], ["H", 0.3333, 0.5, 0.2531], ["H", 0.5, 0.8333, 0.2531], ["H", 0.6667, 0.6667, 0.2531], ["H", 0.6667, 0.1667, 0.2531], ["H", 0.8333, 0.5, 0.2531], ["H", 0.0, 0.8333, 0.2531], ["H", 1.0, 0.3333, 0.2531], ["Si", 0.3332, 0.4707, 0.952], ["Si", 0.1397, 0.1348, 0.7107], ["O", 0.0994, 0.0266, 0.8105], ["O", 0.6426, 0.359, 0.7005], ["O", 0.2143, 0.7935, 0.9631], ["N", 0.1989, 0.2986, 0.7218], ["O", 0.9412, 0.5815, 0.786], ["O", 0.8549, 0.6085, 0.6845], ["O", 0.9158, 0.7733, 0.9155], ["O", 0.1359, 0.4672, 0.8771], ["Si", 0.9401, 0.9781, 0.8006], ["Si", 0.7599, 0.2001, 0.8852], ["O", 0.0307, 0.546, 0.8351], ["Si", 0.6596, 0.1681, 0.9481], ["O", 0.3927, 0.6726, 0.8192], ["O", 0.2596, 0.4095, 0.7903], ["Si", 0.7115, 0.4139, 0.8646], ["N", 0.5072, 0.521, 0.9603], ["O", 0.4554, 0.0975, 0.6838], ["O", 0.3629, 0.3203, 0.8596], ["O", 0.2536, 0.6022, 0.6325], ["Si", 0.1576, 0.9361, 0.829], ["N", 0.0575, 0.9958, 0.9608], ["N", 0.8381, 0.9642, 0.9269], ["O", 0.6291, 0.5746, 0.7169], ["O", 0.042, 0.8558, 0.6668], ["O", 0.9326, 0.96, 0.7672], ["Si", 0.391, 0.0042, 0.6555], ["O", 0.298, 0.4643, 0.9177], ["O", 0.8021, 0.7382, 0.9627], ["N", 0.7121, 0.075, 0.8607], ["Si", 0.6765, 0.7103, 0.6421], ["O", 0.2119, 0.3452, 0.6261], ["O", 0.131, 0.1244, 0.6752], ["O", 0.1713, 0.5873, 0.7882], ["O", 0.8187, 0.1009, 0.7483], ["O", 0.3055, 0.058, 0.8432], ["Si", 0.4186, 0.2251, 0.8456], ["O", 0.0405, 0.6419, 0.6458], ["N", 0.8352, 0.3684, 0.8718], ["Sr", 0.5051, 0.5912, 0.8491], ["Si", 0.2101, 0.719, 0.6433], ["O", 0.833, 0.3306, 0.7596], ["O", 0.6047, 0.8018, 0.9628], ["O", 0.983, 0.2794, 0.8439], ["O", 0.7158, 0.1928, 0.6736], ["Si", 0.7681, 0.6757, 0.8985], ["O", 0.8409, 0.5476, 0.7351], ["O", 0.5238, 0.0247, 0.9589], ["Si", 0.2604, 0.5726, 0.8988], ["O", 0.844, 0.8367, 0.8192], ["O", 0.7052, 0.8547, 0.6253], ["N", 0.8163, 0.6815, 0.6312], ["Si", 0.6283, 0.721, 0.7064], ["N", 0.28, 0.5813, 0.9648], ["O", 0.4035, 0.6826, 0.8849], ["Sr", 0.1404, 0.2323, 0.8826], ["N", 0.2616, 0.3016, 0.9685], ["Si", 0.6084, 0.431, 0.8073], ["Si", 0.3556, 0.6866, 0.7349], ["Si", 0.8242, 0.4718, 0.7653], ["O", 0.7224, 0.4748, 0.8327], ["O", 0.6454, 0.1637, 0.9126], ["Si", 0.2388, 0.4488, 0.6524], ["O", 0.1889, 0.6415, 0.9177], ["O", 0.7677, 0.7641, 0.8705], ["O", 0.5521, 0.5347, 0.8028], ["Si", 0.8558, 0.9803, 0.7401], ["Sr", 0.5023, 0.32, 0.9176], ["N", 0.2059, 0.5514, 0.7227], ["Si", 0.22, 0.4364, 0.7009], ["Sr", 0.428, 0.4208, 0.7554], ["O", 0.0619, 0.2208, 0.9355], ["O", 0.7005, 0.3314, 0.6277], ["O", 0.6421, 0.2988, 0.9596], ["O", 0.0276, 0.0165, 0.6277], ["N", 0.5231, 0.0479, 0.632], ["Si", 0.6096, 0.1996, 0.697], ["Si", 0.1239, 0.0135, 0.6529], ["O", 0.6179, 0.0961, 0.782], ["O", 0.1972, 0.0397, 0.7227], ["Si", 0.9966, 0.4235, 0.8571], ["Si", 0.8935, 0.133, 0.9324], ["Si", 0.9292, 0.6947, 0.6561], ["O", 0.2543, 0.1634, 0.92], ["O", 0.2784, 0.0475, 0.6422], ["Si", 0.6354, 0.6833, 0.9514], ["O", 0.2627, 0.8242, 0.6168], ["N", 0.7008, 0.5114, 0.8898], ["Si", 0.6871, 0.1882, 0.6395], ["O", 0.8905, 0.2087, 0.903], ["N", 0.8099, 0.1732, 0.9578], ["Sr", 0.1533, 0.8104, 0.7205], ["O", 0.0974, 0.3879, 0.6729], ["O", 0.2987, 0.8372, 0.6675], ["N", 0.6992, 0.7666, 0.675], ["O", 0.9622, 0.0466, 0.714], ["Si", 0.8567, 0.1129, 0.8424], ["O", 0.9336, 0.0319, 0.8583], ["O", 0.0427, 0.8707, 0.8554], ["O", 0.5582, 0.2603, 0.8655], ["Si", 0.0817, 0.6423, 0.8065], ["Si", 0.8987, 0.8722, 0.8517], ["Sr", 0.8552, 0.0369, 0.6651], ["Si", 0.7124, 0.1601, 0.756], ["Si", 0.1631, 0.1609, 0.9461], ["O", 0.8103, 0.1637, 0.6266], ["Si", 0.314, 0.5727, 0.7935], ["O", 0.4095, 0.6454, 0.7647], ["O", 0.6296, 0.1456, 0.7266], ["O", 0.6443, 0.6838, 0.9174], ["Sr", 0.5854, 0.8844, 0.908], ["Sr", 0.0665, 0.3478, 0.7594], ["O", 0.7331, 0.8327, 0.7306], ["Si", 0.7387, 0.523, 0.7083], ["O", 0.8758, 0.0791, 0.8092], ["O", 0.3453, 0.8228, 0.7431], ["N", 0.1692, 0.8142, 0.811], ["O", 0.6675, 0.417, 0.7764], ["Si", 0.9168, 0.882, 0.9398], ["O", 0.4875, 0.7223, 0.714], ["O", 0.4809, 0.2724, 0.8139], ["N", 0.3562, 0.493, 0.6774], ["Si", 0.1689, 0.6377, 0.9515], ["O", 0.5358, 0.5812, 0.6274], ["O", 0.0102, 0.5299, 0.9616], ["Sr", 0.4189, 0.8878, 0.7933]]}, "definitions": "The barrier for holes is the channel's valence edge less the insulator's, and that for electrons is the insulator's conduction edge less the channel's. By our own rule, the glass's valence edge passes over one filled level for every 20 anions, which in oxides usually puts it 0.2 to 0.7 eV under the highest, and with nitrogen can put it further. Its conduction edge passes over up to as many empty levels that are spread over fewer than ten atoms.", "run_times": ["r²SCAN and HSE06 on the channel's crystal (4 atoms): 11 s on 16 vCPUs (Intel Xeon).", "melt, quench and vibrations of the glass with PET-MAD, 6 runs (116 atoms): 1,119 to 1,646 s each on 4 vCPUs (AMD EPYC, Intel Xeon).", "r²SCAN relaxation of the glass in the DFT code, 6 runs (116 atoms): 174 to 798 s each on 16 vCPUs (Intel Xeon).", "levels of the glass in the DFT code, once with HSE06 and twice with dielectric-dependent PBE0, 6 runs (116 atoms): 270 to 473 s each on 16 vCPUs (AMD EPYC, Intel Xeon).", "melt and quench of the insulator on the channel with PET-MAD, 10 runs (295 atoms): 557 to 1,597 s each on 16 vCPUs (AMD EPYC, Intel Xeon).", "r²SCAN relaxation of the stack in the DFT code, 10 runs (385 atoms): 408 to 1,336 s each on 16 vCPUs (Intel Xeon)."]}